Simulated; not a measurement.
{"formula": "KV(SO4)2", "space_group": "C2/m", "property": "altermagnetism and spin splitting", "method": {"name": "r²SCAN+U (U = 1 eV on V)", "program": "dft", "known_error": "Its classing of a given order agreed with a second analysis for all 137 antiferromagnets in our tests, so it is as sure as the calculated order and structure."}, "notes": ["These values belong to the calculated collinear order, which may well not be the real one, and another order would have others.", "In the calculated order, spins are opposed in half of the V–V pairs at 4.85 Å and in all at 5.17 Å. The real crystal's pattern can be another.", "The remaining notes are on the crystal's structure and ground state.", "In our tests on oxides, the gap in r²SCAN with a U missed measured ones by 0.5 eV on average, and was about as often too wide as too narrow.", "r²SCAN+U can choose the wrong magnetic order, or give one to a crystal that really has none."], "caution": "The crystal's structure or ground state is in some doubt; see the notes after the results.", "structure": {"cell": {"a": 8.212, "b": 5.167, "c": 7.846, "beta": 94.23}, "sites": [["K", "2a", 0, 0, 0], ["V", "2c", 0, 0, 0.5], ["S", "4i", 0.3711, 0, 0.7011], ["O", "4i", 0.2421, 0, 0.5611], ["O", "4i", 0.3128, 0, 0.8705], ["O", "8j", 0.0225, 0.2673, 0.3186]], "relaxed_in": "r²SCAN+U (U = 1 eV on V)", "starting_structure": "a calculated one from the Materials Cloud three-dimensional crystals database, as copied in the data set Massive Atomic Diversity"}, "values": {"is_altermagnet": false, "largest_spin_moment_within_a_sphere_μB": 1.57}, "ground_state": {"method": "r²SCAN+U", "program": "dft", "energy_above_hull_meV_per_atom": 0, "magnetic_order": "antiferromagnetic", "kind_of_order_is_decided_in_this_method": false}, "notes_on_the_results": {"notes": ["It isn't an altermagnet, since a translation takes one spin's atoms to the other's, which makes the two spins' bands the same at every k-point. None of the orders that were searched is one.", "The remaining notes are on the crystal's structure and ground state.", "The magnetic order is undecided, since the lowest states are too close to rank with confidence.", "The gap depends on the order: in r²SCAN+U and on the same k-points, another state, with a net moment of 2.0 μB per formula unit, has a gap that is 0.38 eV narrower."]}}